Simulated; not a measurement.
{"formula": "CuNbO3F", "space_group": "P-1", "property": "magnetic ordering temperature, exchange couplings and magnons", "method": {"name": "r²SCAN fit to collinear orders' energies, with a classical Monte Carlo", "program": "The DFT code and UppASD 6.0.2", "known_error": "On insulators in our tests, it came within a quarter of the measured ordering temperature for 8 of 17, and was mostly too high."}, "notes": ["The couplings are from the energies of collinear orders, with the relaxed crystal held. 25 runs were made, in cells of up to 24 atoms. The k-meshes have 30 to 72 points.", "The Curie–Weiss temperature is much rougher than an ordering temperature, and can have the wrong sign where couplings compete.", "With the same couplings, quantum spins S would have mean-field and Curie–Weiss temperatures (S + 1)/S times as large as these classical ones.", "The remaining notes are on the crystal's structure and ground state.", "r²SCAN can choose the wrong magnetic order, or give one to a crystal that really has none."], "caution": "Some of these results are doubtful; see the notes after them.", "structure": {"cell": {"a": 3.779, "b": 6.622, "c": 6.593, "alpha": 66.78, "beta": 86.76, "gamma": 81.32}, "sites": [["Cu", "2i", 0.2133, 0.3551, 0.1914], ["Nb", "2i", 0.235, 0.164, 0.7798], ["O", "2i", 0.1759, 0.3954, 0.8879], ["O", "2i", 0.2212, 0.3078, 0.4893], ["O", "2i", 0.2517, 0.9179, 0.1457], ["F", "2i", 0.3332, 0.85, 0.7587]], "relaxed_in": "r²SCAN", "starting_structure": "a measured one from the Crystallography Open Database"}, "values": {"neel_temperature_K": null}, "ground_state": {"method": "r²SCAN", "program": "dft", "energy_above_hull_meV_per_atom": 2, "magnetic_order": "antiferromagnetic"}, "notes_on_the_results": {"notes": ["This fit gave KCuF₃ five times its measured temperature, so with spins on Cu none of the figures below is given as a value.", "They are fitted to E = −Σ J e·e over pairs of unit vectors, so a positive J favours parallel spins. There are 14 couplings, out to 7.4 Å, which take in those of longer bonds. Of the couplings, 1 is too small to tell from none, and taken as none. The fit has no separate term for 4 bonds within that reach. The fit misses the energies by 0.01 meV per spin, where those energies span 7.3 meV per spin. The spins are Cu 1.0 μB, by the orders' net moments.", "The chief couplings in meV, each with the first atom's number of such neighbours and how their spins lie: Cu–Cu +5.17 (1 at 2.89 Å, parallel), −0.05 (1 at 3.40 Å, parallel), +0.06 (2 at 3.78 Å, parallel), −0.35 (1 at 5.12 Å, parallel), −0.22 (1 at 5.23 Å, opposed), +0.01 (1 at 5.27 Å, parallel), +0.02 (1 at 5.77 Å, opposed), −1.69 (1 at 6.23 Å, opposed), −0.12 (1 at 6.57 Å, opposed), −0.07 (2 at 6.59 Å, opposed), −0.07 (2 at 6.62 Å, opposed), −0.46 (2 at 7.11 Å, opposed), +0.01 (2 at 7.41 Å, opposed).", "All of one atom's couplings add up to: Cu +8.07 meV. In such a sum each counts as positive where it favours this order. In the model, parallel spins lie 3.2 meV per spin above this order, with the structure held.", "Cooled in UppASD, the model ends in a spiral or canted state, 0.01 meV per spin below this order. That gain is 0.3% of the cooled state's energy. In that state the Cu–Cu pairs at 5.12 Å that are parallel in this order have a mean cosine of −0.80, and the Cu–Cu pairs at 5.23 Å that are opposed in this order have a mean cosine of +0.75. The gain is under twice what the fit misses its own energies by, so it doesn't show which state is really lower.", "In a classical Monte Carlo (UppASD) the cooled state orders at 6.6 K, against 31 K in mean field. That state isn't the collinear order that was calculated. In one direction the order has next to no stiffness, so the Monte Carlo's figure depends much on the shape of the sample that was simulated, and isn't given as a value. The Curie–Weiss temperature is +6.6 K.", "The remaining notes are on the crystal's structure and ground state.", "Without a U, the gap in r²SCAN of a compound with moments on an open d shell can be several times too narrow."]}, "run_times": {"this_property": ["r²SCAN single point, 23 runs (24 atoms, spin-polarised): from 6 s (30 k-points) to 71 s (36 k-points) on 16 vCPUs, summing to 8.0 min.", "r²SCAN single point, 2 runs (12 atoms, 72 k-points, spin-polarised): 13 to 21 s each on 4 vCPUs (AMD EPYC).", "UppASD, classical Heisenberg Monte Carlo temperature scan with the model's ground state (4 spins and 36 couplings per cell, supercells of some thousands of spins): 2.1 min on 16 vCPUs (AMD EPYC).", "Together these used 2.7 vCPU-hours."]}}